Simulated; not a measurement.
{"title": "Further dissociation, on bare Ge(100), with buckled dimers (p(2×2)): first TiCl₄ dissociates at its bond to Cl; and in this step the fragment gives Cl to the face", "sort": "further dissociation", "process": "Steps of this sort occur in chemical vapour and atomic layer deposition. These molecules and this surface are one of many combinations that were calculated for comparison, and need not be a working process.", "equation": "TiCl₃* → TiCl₂* + Cl*", "notation": "A star marks what is bound to the surface.", "surface": "bare Ge(100), with buckled dimers (p(2×2)), carrying the product of TiCl₄ → TiCl₃* + Cl*. Its Ti atom is bonded to two Ge of the face's own", "molecules": ["TiCl₄, titanium tetrachloride"], "series": [{"series": "on several surfaces: first TiCl₄ dissociates at its bond to Cl; and in this step the fragment gives Cl to the face", "what_changes": "the surface", "here": "bare Ge(100), with buckled dimers (p(2×2))"}, {"series": "on bare Ge(100), with buckled dimers (p(2×2)): first MCl₄ dissociates at its bond to Cl; and in this step the fragment gives Cl to the face", "what_changes": "the central atom M", "here": "Ti"}, {"series": "on bare Ge(100), with buckled dimers (p(2×2)): first TiL₄ dissociates at its bond to L; and in this step the fragment gives L to the face", "what_changes": "the ligand L", "here": "Cl"}, {"series": "on bare Ge(100), with buckled dimers (p(2×2)): TiCl₄ loses one Cl after another, the first as it arrives from the gas", "what_changes": "the number of ligands already lost", "here": 1}], "method": {"slab": "The slab was cut from the bulk crystal, with 7 atomic layers and an H-capped back. The lowest 2 layers and their H are held. The cell has r²SCAN+rVV10's own lattice constants. The p(2×2) buckling stands in for the real face's closely related c(4×2). For this record DFT relaxed all but the 32 held atoms of the slab's 77 (TiGe₅₆H₁₆Cl₄), in a periodic cell of 11.31 by 11.31 Å at 90° (1.28 nm²) that is 25 Å high.", "dft": "Plane-wave PAW DFT in our DFT code, with a cutoff of 510 eV (around which the plane waves fade out), a 2×2 mesh of k-points shifted from Γ by 0.5 and 0.5 of a step, Gaussian smearing of 0.01 eV and a dipole correction. Structures were converged on r²SCAN+rVV10's own forces, to 0.03 eV/Å unless a doubt says otherwise, by our optimiser, in which a learned potential only chooses the next point. Each energy is then a single point with a search for lower electronic states, magnetic ones included. The values in HSE06-D3(BJ), rev-vdW-DF2 and RPBE are such single points on r²SCAN+rVV10's structures, and not those methods' own minima or saddles. RPBE has no dispersion term, so can put a state that dispersion binds, as it does a large adsorbed molecule, far too high.", "search": "Paths were searched with the potential PET-MAD (PET-MAD-S 1.6, learned from r²SCAN without spin), with D3(BJ) added. From 7 choices of reacting atoms it relaxed 189 poses with the bonds half made, tried to climb from 18 of them to saddles, and drove the bonds from 20 other starts, and found 9 paths, repeats included. The choices were of these sorts: towards a Ge atom bonded to three Ge; towards a Ge atom bonded to one Cl and three Ge, with the Ti brought to a Ge atom bonded to three Ge; towards a Ge atom bonded to three Ge, with the Ti brought to a Ge atom bonded to three Ge. A second learned potential made 127 further searches for saddles. The path that is given began as the second potential's proposal. 4 of the lowest paths were then tried in DFT. The record gives one that runs downhill from the gas if there is one, and otherwise the lowest, preferring those without side reactions. Each saddle has a negative curvature in DFT, and was followed down on both sides. A lower path, or another reaction altogether, may exist.", "zero_point_terms": "They are harmonic, from the vibrations of 10 atoms at and around the reacting bonds, with all the others held. Each is for r²SCAN+rVV10's own states, and needn't suit a method whose value is between others. ", "warnings": "The optimiser's points go through the program's interface for dynamics, which can warn of a trajectory's energy whenever the search jumps to an unrelated structure. A real change of electronic state at a given structure shows against its single point, and is then listed as a doubt."}, "known_errors": ["This sort of step hasn't been checked against measurements. Where 17 of our saddles' energies from the gas were set against experiments, mostly for small molecules on silicon and metals, r²SCAN+rVV10 was off by 0.38 eV on average (70% of their mean size), and too low in 16. On the same structures the error was 0.30 eV (55%) in rev-vdW-DF2, 0.28 eV (51%) in RPBE.", "In 97 random steps of this kind, searched with one potential, a second search with twice the tries found a path more than 0.1 eV lower, or one with no barrier, in 16, where barriers averaged 0.9 eV. Three slower ones hadn't ended, and neither search can find a mechanism that wasn't among its routes.", "On our structures, mostly of non-metals, VASP's single points repeated 133 of r²SCAN+rVV10's barriers to 0.008 eV on average (1% of their mean size), and 159 reaction energies to 0.012 eV (1%). A finer k-mesh moved such values by under 0.01 eV on average (under 1%), and by 0.17 eV at most.", "Energies are electronic ones, extrapolated to no smearing, with no zero-point, thermal or entropy terms and no spin–orbit coupling. They hold for this slab and coverage, and the slab's size wasn't varied for this case."], "doubts": ["Some of these results are doubtful; see the notes after them."], "reacting_bonds": {"site_and_mechanism": "towards a Ge atom bonded to three Ge", "bonds_to_form": ["Cl75–Ge52"], "bonds_to_break": ["Ti73–Cl75"]}, "outcome": "One saddle was found on the path.", "values": [{"quantity": "barrier", "definition": "The energy of the saddle less that of the surface before the step.", "eV": {"r²SCAN+rVV10": 1.38, "HSE06-D3(BJ)": 1.13, "rev-vdW-DF2": 1.61, "RPBE": 1.67}, "agreement": "The slab's 3 methods with dispersion span 0.48 eV, or 35% of r²SCAN+rVV10's value.", "zero_point_term_to_add_eV": {"r²SCAN+rVV10": -0.01}}, {"quantity": "reverse barrier", "definition": "The energy of the saddle less that of the path's end.", "eV": {"r²SCAN+rVV10": 0.54, "HSE06-D3(BJ)": 0.69, "rev-vdW-DF2": 0.3, "RPBE": 0.49}, "agreement": "The slab's 3 methods with dispersion span 0.39 eV, or 72% of r²SCAN+rVV10's value.", "zero_point_term_to_add_eV": {"r²SCAN+rVV10": 0.0}}, {"quantity": "reaction energy", "definition": "The energy of the path's end less that of the surface before the step. It's negative where the step releases energy. The product is the minimum in which this path ends, and may not be the lowest.", "eV": null}], "rate_constants": {"about": "log₁₀ of rates in s⁻¹ over one saddle at one site, by harmonic transition-state theory. Each takes its method's energies, and r²SCAN+rVV10's quantum vibrations of the atoms that the zero-point terms cover, with those under 50 cm⁻¹ raised to that. The spread is that of the methods with dispersion. It isn't the whole error, since tunnelling, other paths, anharmonic motion and the other atoms' entropy are left out. None is given where a barrier is too low for the theory, or from a molecule that the method binds by under 3kT. They haven't been checked against measurements, and aren't rates of growth or etching.", "tables": [{"of": "From the surface before the step over the saddle.", "rates": [{"celsius": 100, "log10_per_second": {"r²SCAN+rVV10": -6.3, "HSE06-D3(BJ)": -2.8, "rev-vdW-DF2": -9.3, "RPBE": -10.2}, "spread_in_decades": 6.5}, {"celsius": 200, "log10_per_second": {"r²SCAN+rVV10": -2.3, "HSE06-D3(BJ)": 0.4, "rev-vdW-DF2": -4.8, "RPBE": -5.4}, "spread_in_decades": 5.2}, {"celsius": 300, "log10_per_second": {"r²SCAN+rVV10": 0.2, "HSE06-D3(BJ)": 2.5, "rev-vdW-DF2": -1.8, "RPBE": -2.3}, "spread_in_decades": 4.3}, {"celsius": 400, "log10_per_second": {"r²SCAN+rVV10": 2.0, "HSE06-D3(BJ)": 4.0, "rev-vdW-DF2": 0.3, "RPBE": -0.1}, "spread_in_decades": 3.7}]}, {"of": "Backwards from the path's end over the saddle. ", "rates": [{"celsius": 100, "log10_per_second": {"r²SCAN+rVV10": 4.9, "HSE06-D3(BJ)": 2.9, "rev-vdW-DF2": 8.1, "RPBE": 5.6}, "spread_in_decades": 5.2}, {"celsius": 200, "log10_per_second": {"r²SCAN+rVV10": 6.4, "HSE06-D3(BJ)": 4.8, "rev-vdW-DF2": 9.0, "RPBE": 6.9}, "spread_in_decades": 4.2}, {"celsius": 300, "log10_per_second": {"r²SCAN+rVV10": 7.4, "HSE06-D3(BJ)": 6.1, "rev-vdW-DF2": 9.5, "RPBE": 7.9}, "spread_in_decades": 3.4}, {"celsius": 400, "log10_per_second": {"r²SCAN+rVV10": 8.1, "HSE06-D3(BJ)": 7.0, "rev-vdW-DF2": 9.9, "RPBE": 8.5}, "spread_in_decades": 2.9}]}]}, "states": {"about": "All of these are r²SCAN+rVV10's, unless a key names another method. An atom's number is its place in the cell, and a bonded neighbour is any atom within about 1.3 times the sum of the covalent radii, which at a saddle can be a mere contact. Energies count from the surface before the step, with any arriving gas far away. An imaginary wavenumber is from DFT's curvature along a direction that the optimiser's model gave, so its size is a lower limit. Bader's charges are left out where their basins were doubtful, and on a slab with covalent bonds between like atoms, where their signs can mislead. Löwdin's are on another scale, and are too positive by the electrons that their orbitals miss, as their mean shows. Atoms' moments are Hirshfeld's. A slab's gap and edges are those of the whole thin slab at its k-points, surface states and underside included, so they aren't the material's own. Those points omit Γ, so they can overstate even the slab's gap, and serve only to compare states. The dipole is the whole cell's, and is positive where its positive end is on top.", "in_order": [{"state": "the surface before the step", "is": "a minimum", "energy_eV": 0.0, "lengths_Å": {"Cl75–Ge52": 5.1, "Ti73–Cl75": 2.18}, "bonded_neighbours_Å": {"Ge52": "Ge45 2.53, Ge44 2.54, Ge49 2.58", "Ti73": "Cl75 2.18, Cl77 2.19, Cl76 2.37, Ge50 2.50, Ge42 3.00", "Cl75": "Ti73 2.18"}, "loewdin_charges_e": {"Ge52": -0.07, "Ti73": 1.04, "Cl75": -0.23, "mean of all atoms": 0.03}, "gap_eV": {"r²SCAN+rVV10": 0.54, "HSE06-D3(BJ)": 0.95}, "band_edges_from_the_vacuum_eV": {"r²SCAN+rVV10": {"highest_filled": -5.4, "lowest_empty": -4.86}, "HSE06-D3(BJ)": {"highest_filled": -5.56, "lowest_empty": -4.61}}, "dipole_e_Å": -0.43}, {"state": "the path's start", "is": "a minimum", "energy_eV": 0.0, "lengths_Å": {"Cl75–Ge52": 5.1, "Ti73–Cl75": 2.18}}, {"state": "the saddle", "is": "a saddle", "energy_eV": 1.38, "lengths_Å": {"Cl75–Ge52": 2.27, "Ti73–Cl75": 3.15}, "angles_deg": {"Ti73–Cl75–Ge52": 94}, "imaginary_wavenumber_per_cm": 71, "bonded_neighbours_Å": {"Ge52": "Cl75 2.27, Ge45 2.45, Ge49 2.49, Ge44 2.52", "Ti73": "Cl77 2.25, Cl76 2.41, Ge50 2.54, Ge42 2.82", "Cl75": "Ge52 2.27"}, "loewdin_charges_e": {"Ge52": 0.28, "Ti73": 0.95, "Cl75": -0.27, "mean of all atoms": 0.03}, "moments_muB": {"cell": -2.0, "Ti73": -1.41, "Ge51": -0.12}, "gap_eV": {"r²SCAN+rVV10": 0.17, "HSE06-D3(BJ)": 0.67}, "dipole_e_Å": -0.44}, {"state": "the path's end", "is": "a minimum", "energy_eV": 0.84, "lengths_Å": {"Cl75–Ge52": 2.18, "Ti73–Cl75": 5.61}, "bonded_neighbours_Å": {"Ge52": "Cl75 2.18, Ge45 2.46, Ge44 2.46, Ge49 2.54", "Ti73": "Cl77 2.39, Cl76 2.43, Ge50 2.55, Ge42 2.92", "Cl75": "Ge52 2.18"}, "loewdin_charges_e": {"Ge52": 0.31, "Ti73": 0.93, "Cl75": -0.24, "mean of all atoms": 0.03}, "moments_muB": {"cell": -2.0, "Ti73": -1.73}, "gap_eV": {"r²SCAN+rVV10": 0.68, "HSE06-D3(BJ)": 1.24}, "dipole_e_Å": -0.34, "other_bonds_since_the_reactants": "Ge51–Cl77 formed"}]}, "structures": {"about": "Positions in Å of the reacting groups and the atoms that hold them, with the vacuum along +z. The slab is periodic in its plane, so two bonded atoms may be printed a cell apart. The minima and saddles are r²SCAN+rVV10's.", "the path's start": "Ge42 7.17 7.03 13.97; Ge44 7.11 1.59 14.08; Ge45 9.73 4.19 14.06; Ge49 6.31 4.95 15.03; Ge50 9.14 7.92 15.29; Ge52 8.10 3.24 15.74; Ti73 7.23 7.67 16.89; Cl75 8.40 7.38 18.70; Cl76 5.62 5.97 17.14; Cl77 6.34 9.67 16.92", "the saddle": "Ge42 7.22 7.14 14.00; Ge44 7.02 1.45 14.15; Ge45 9.88 4.34 13.96; Ge49 5.99 5.17 14.82; Ge50 9.16 7.92 15.59; Ge52 7.88 3.59 15.17; Ti73 7.08 7.16 16.82; Cl75 8.24 4.27 17.30; Cl76 5.16 5.71 17.00; Cl77 6.22 9.20 17.24", "the path's end": "Ge42 7.19 7.10 13.97; Ge44 7.01 1.44 13.99; Ge45 9.88 4.32 14.01; Ge49 6.15 5.13 15.00; Ge50 9.05 7.99 15.53; Ge52 7.95 3.36 15.20; Ti73 6.76 8.26 16.61; Cl75 8.31 2.91 17.30; Cl76 5.92 6.06 17.19; Cl77 6.06 10.52 16.96"}, "notes_on_the_results": {"doubts": ["The total spin changes between the path's start and the saddle. The crossing between the spin states wasn't calculated, and may lie higher or slow the step.", "DFT gives the path's end an imaginary vibration, of 293i cm⁻¹, so it may be no true minimum."]}, "run_times": ["search for the lowest product with the learned potential PET-MAD and D3(BJ), 3 runs (77 atoms): 129 to 658 s each on 16 vCPUs (AMD EPYC, Intel Xeon).", "first guesses at the step's saddles with the learned potential PET-MAD and D3(BJ), 2 runs (77 atoms): 245 to 302 s each on 16 vCPUs (AMD EPYC).", "relaxations with a learned potential, and not DFT, 2 runs (77 atoms): 7 to 35 s each on one shared H100.", "checks of the proposed structures with the learned potential PET-MAD and D3(BJ), 3 runs (77 atoms): 15 to 60 s each on 8 vCPUs (AMD EPYC, Intel Xeon).", "r²SCAN+rVV10 relaxation in our DFT code, with the learned potential PET-MAD choosing the steps, 12 runs (72 to 77 atoms): 42 to 635 s each on 16 vCPUs (AMD EPYC, Intel Xeon).", "r²SCAN+rVV10 single point in our DFT code, with a search for lower electronic states, 19 runs (72 to 77 atoms): 122 to 632 s each on 16 vCPUs (AMD EPYC, Intel Xeon).", "r²SCAN+rVV10 relaxation of a molecule in our DFT code, with the learned potential PET-MAD choosing the steps (5 atoms): 15 s on 8 vCPUs (AMD EPYC).", "r²SCAN+rVV10 single point of a molecule in our DFT code, with a search for lower electronic states (5 atoms): 28 s on 8 vCPUs (AMD EPYC).", "search for the step's paths with the learned potential PET-MAD and D3(BJ) (77 atoms): 1,666 s on 16 vCPUs (Intel Xeon).", "searches for saddles and their ends with a learned potential, and not DFT, 3 runs (77 atoms): 12 to 202 s each on one shared H100.", "turning groups about their bonds, with no energies: 2 s on 4 vCPUs (AMD EPYC).", "r²SCAN+rVV10 search for saddles and their ends in our DFT code, with the learned potential PET-MAD choosing the steps, 2 runs (77 atoms): 1,806 to 6,560 s each on 16 vCPUs (AMD EPYC, Intel Xeon).", "rev-vdW-DF2 single point in our DFT code, with a search for lower electronic states (77 atoms): 149 s on 16 vCPUs (AMD EPYC).", "RPBE single point in our DFT code, with a search for lower electronic states (77 atoms): 140 s on 16 vCPUs (AMD EPYC).", "HSE06-D3(BJ) single point in our DFT code, with a search for lower electronic states (77 atoms): 29 s on one H100.", "rev-vdW-DF2 single points on 2 structures in our DFT code, with a search for lower electronic states (77 atoms): 692 s on 16 vCPUs (Intel Xeon).", "RPBE single points on 2 structures in our DFT code, with a search for lower electronic states (77 atoms): 358 s on 16 vCPUs (Intel Xeon).", "HSE06-D3(BJ) single points on 2 structures in our DFT code, with a search for lower electronic states (77 atoms): 97 s on one H100.", "r²SCAN+rVV10 force constants by finite differences in our DFT code, 3 runs (77 atoms): 1,213 to 8,365 s each on 16 vCPUs (Intel Xeon)."]}